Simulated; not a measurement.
{"formula": "BaPd2Al", "space_group": "Pmmn", "property": "Bader charges", "method": {"name": "r²SCAN, with Bader's analysis of the density", "program": "our DFT code", "known_error": "In our tests on over 100 crystals, our DFT code's and VASP's mean charges of an element differed by 0.01 e in the median, and by about 0.3 e at most, in perchlorates, where our DFT code's match a calculation with all the electrons."}, "notes": ["A Bader charge is not an oxidation state: in a salt it's usually smaller, and in an alloy it also counts how the atoms share the space.", "Our own script averages the atoms' charges, and gives any maximum of the density on a bond between two like atoms of a non-metal or metalloid to those atoms.", "Electrons between the atoms, as in an electride, count as an atom's unless the density has a maximum there."], "structure": {"origin_choice": 2, "cell": {"a": 4.349, "b": 6.994, "c": 6.288}, "sites": [["Ba", "2a", 0.25, 0.25, 0.1396], ["Pd", "4e", 0.25, 0.0554, 0.6255], ["Al", "2b", 0.25, 0.75, 0.3908]], "relaxed_in": "r²SCAN", "starting_structure": "a calculated one from the Open Quantum Materials Database"}, "values": {"mean_charges_e": {"Ba": 1.26, "Pd": -1.36, "Al": 1.46}, "mean_basin_volumes_Å3": {"Ba": 28.9, "Pd": 27.3, "Al": 12.2}}, "ground_state": {"method": "r²SCAN", "program": "our DFT code", "energy_above_hull_meV_per_atom": 0, "magnetic_order": "none"}, "run_times": {"this_property": ["Our DFT code, r²SCAN single point with Bader charges (8 atoms, 480 k-points): 26 s on 4 vCPUs (AMD EPYC)."]}}